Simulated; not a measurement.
{"formula": "VAl0.75Pt2.25", "space_group": "I4/mmm", "property": "random alloy", "of": {"alloy": "V(Al1-xPtx)3", "x": 0.75}, "method": {"name": "r²SCAN on a special quasirandom cell of 64 atoms, at 0 K and without the entropy of mixing", "program": "The DFT code, and icet 4.0 for the arrangement", "known_error": "We have no test on such alloys, and in our tests on eight alloys of two metals, the mixing energy missed the measured or fitted one by 17 meV per atom on average, and by 48 in Cu–Au."}, "notes": ["In our tests on metals, r²SCAN made strong magnets' moments 14% too large on average, and gave moments to many that have no magnetic order, which can also shift a mixing energy.", "The distances are means over each shared site's 12 nearest atoms.", "Al is spread evenly over 2 kinds of site, though real atoms may prefer one.", "The formation energy is relative to bcc V, fcc Pt and fcc Al.", "Our list of phases has no other structure of this formula, so none was compared."], "values": {"mixing_energy_meV_per_atom": -190.4, "interaction_parameter_eV_per_shared_site": -1.354, "formation_energy_eV_per_atom": -0.664, "net_spin_moment_μB_per_atom": 0.0, "mean_sizes_of_spin_moments_in_atomic_spheres_μB": {"V": 1.69}, "density_g_per_cm3": 14.35, "volume_Å3_per_atom": 14.76, "volume_above_vegards_law_percent": 0.6, "mean_nearest_neighbour_distances_Å": {"V–Al": 2.82, "V–Pt": 2.74, "Al–Al": 2.86, "Al–Pt": 2.66, "Pt–Pt": 2.81}}, "structure": {"cell": {"a": 3.874, "c": 7.866}, "sites": [["V", "2a", 0, 0, 0], [{"Al": 0.25, "Pt": 0.75}, "2b", 0, 0, 0.5], [{"Al": 0.25, "Pt": 0.75}, "4d", 0, 0.5, 0.25]], "relaxed_in": "r²SCAN", "starting_structure": "one between the relaxed VAl3 and VPt3, both begun in the structure of VAl3, which is a calculated one from the Materials Project"}, "ground_state": {"method": "r²SCAN", "program": "dft", "energy_above_hull_meV_per_atom": 155}, "notes_on_the_results": {"notes": ["Among measured and predicted phases the hull is of Pt5Al3 (Pbam) and VPt (Pmma), and lies 345 meV per atom below the end members in this structure, from which the mixing energy is taken.", "The mixing energy takes the end members on the cell's own k-points, and would be −190.0 meV per atom with them on their usual meshes. In our tests on small cells of metals, the k-points left errors of up to 4 meV per atom in the mixing energy.", "The cell's spins were started in the antiferromagnetic order that was found for VPt3. No other start was tried, so a lower state may exist, and a real alloy's spins may be disordered. The mixing energy is taken from each end member's own lowest state, which for VAl3 has no moments.", "The structure is the supercell's average, in VAl3's symmetry, and the atoms lie up to 0.36 Å from its sites. A learned potential took the relaxation's first steps, and DFT finished it."]}, "run_times": {"this_property": ["r²SCAN single point, 20 runs: from 2 s (4 atoms, 600 k-points, light settings) to 39 s (8 atoms, 300 k-points, spin-polarised, light settings) on 4 vCPUs, summing to 6.1 min.", "r²SCAN single point, 4 runs (8 atoms, spin-polarised): from 10 s (256 k-points, light settings) to 30 s (810 k-points) on 16 vCPUs (AMD EPYC), summing to 83 s.", "r²SCAN single point (64 atoms, 5×5×5 k-mesh, spin-polarised): 33 min on 32 vCPUs (AMD EPYC).", "r²SCAN relaxation, 4 runs (4 atoms): from 8 s (600 k-points, 4 steps) to 73 s (200 k-points, spin-polarised, 6 steps) on 4 vCPUs, summing to 3.1 min.", "r²SCAN relaxation, 6 runs: from 13 s (4 atoms, 3,888 k-points, 4 steps) to 2.1 h (64 atoms, 48 k-points, spin-polarised, 7 steps) on 16 vCPUs, summing to 2.1 h.", "r²SCAN single point with band energies, 3 runs (4 atoms, 864 k-points): from 3 s (bands at 17 k-points) to 11 s (bands at 336 k-points) on 4 vCPUs (Intel Xeon), summing to 19 s.", "r²SCAN single point with band energies, 2 runs: 6 s (4 atoms, 864 k-points, bands at 1,223 k-points) and 41 s (8 atoms, 1,728 k-points, bands at 296 k-points, spin-polarised) on 16 vCPUs (AMD EPYC).", "The learned potential PET-OMat, first guess at the structure, which DFT may not use (4 atoms): 8 s on 4 vCPUs (AMD EPYC).", "The learned potential PET-OMat, relaxations of the shaken end members, with the choice of their supercell (64 atoms): 25 s on 4 vCPUs (AMD EPYC).", "icet and the learned potential PET-OMat, search for a special quasirandom structure, and its relaxation to start DFT from (64 atoms): 31 s on 4 vCPUs (AMD EPYC).", "Together these used 53 vCPU-hours.", "Its runs, timed or not, include those on its pure end members."]}}